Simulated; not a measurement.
{"formula": "Nb4VRu5", "space_group": "P4/mmm", "property": "Bader charges", "method": {"name": "r²SCAN, with Bader's analysis of the density", "program": "our DFT code", "known_error": "In our tests on over 100 crystals, our DFT code's and VASP's mean charges of an element differed by 0.01 e in the median, and by about 0.3 e at most, in perchlorates, where our DFT code's match a calculation with all the electrons."}, "notes": ["Sites are numbered by element in the order of the structure's list, and are given only where an element's atoms differ by 0.05 e or more.", "A Bader charge is not an oxidation state: in a salt it's usually smaller, and in an alloy it also counts how the atoms share the space.", "Our own script averages the atoms' charges, and gives any maximum of the density on a bond between two like atoms of a non-metal or metalloid to those atoms.", "Electrons between the atoms, as in an electride, count as an atom's unless the density has a maximum there."], "structure": {"cell": {"a": 3.01, "c": 16.919}, "sites": [["Nb", "2g", 0, 0, 0.1941], ["Nb", "2g", 0, 0, 0.3985], ["V", "1a", 0, 0, 0], ["Ru", "1d", 0.5, 0.5, 0.5], ["Ru", "2h", 0.5, 0.5, 0.0843], ["Ru", "2h", 0.5, 0.5, 0.3034]], "relaxed_in": "r²SCAN", "starting_structure": "a calculated one from the Alexandria database"}, "values": {"mean_charges_e": {"Nb": 1.1, "V": 1.15, "Ru": -1.11}, "charges_of_unlike_sites_e": {"Nb1": 1.03, "Nb2": 1.17}, "mean_basin_volumes_Å3": {"Nb": 13.4, "V": 9.1, "Ru": 18.1}}, "ground_state": {"method": "r²SCAN", "program": "our DFT code", "energy_above_hull_meV_per_atom": 67, "magnetic_order": "none"}, "run_times": {"this_property": ["Our DFT code, r²SCAN single point with Bader charges (10 atoms, 576 k-points): 30 s on 4 vCPUs (AMD EPYC)."]}}